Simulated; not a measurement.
{"formula": "Ca2Ni16In", "space_group": "R3m", "property": "magnetic ground state among collinear orders", "method": {"name": "r²SCAN", "program": "dft", "known_error": "On metals of V to Ni other than oxides and halides in our tests, it told rightly whether a magnet has a net moment or is an antiferromagnet in 82 of 96, made strong magnets' net moments 14% too large on average, and gave moments to 13 of 22 that have no magnetic order. Its competing phases and elements may have used any of our builds. Put on one zero, their energies agreed within 0.13 meV per atom in nine of ten, but about one magnetic run in fifty ended in another state."}, "notes": ["The moments are spins alone, and a site's is that within a sphere whose radius is about 0.4 of its atom's shortest bond.", "A label such as Ca1 counts that element's sites, in the structure's order.", "Moments that are too large can reverse the polarisation's sign, as they do in iron.", "In our tests r²SCAN made most magnetic metals' net moments too large, a few by over half. A weak moment can be several times too large, and even a large one may not be real."], "caution": "Some of these results are doubtful; see the notes after them.", "values": {"magnetic_order": "ferromagnetic", "kind_of_order_is_decided_in_this_method": true, "net_moment_μB_per_formula_unit": 8.08, "magnetisation_T": 0.39, "site_moments_μB": {"Ca1": -0.06, "Ca2": -0.05, "Ni1": 0.48, "Ni2": 0.55, "Ni3": 0.64, "Ni4": 0.55, "Ni5": 0.62}, "spin_polarisation_at_fermi_level_percent": -71, "list_of_orders": [{"order": "parallel spins", "energy_meV_per_magnetic_atom": 0}, {"order": "spins opposed in none of the Ni2–Ni5 pairs at 2.39 Å and 1/3 of the Ni3–Ni5 pairs at 2.47 Å (0.3 to 0.6 μB on only 7/8 of the Ni)", "energy_meV_per_magnetic_atom": 27}, {"order": "spins opposed in all of the Ni2–Ni5 pairs at 2.39 Å and none of the Ni3–Ni5 pairs at 2.47 Å (0.3 to 0.6 μB on Ni)", "energy_meV_per_magnetic_atom": 35}]}, "structure": {"cell": {"a": 8.344, "c": 12.058}, "sites": [["Ca", "3a", 0, 0, 0], ["Ca", "3a", 0, 0, 0.3041], ["Ni", "3a", 0, 0, 0.5399], ["Ni", "9b", 0.1624, 0.8376, 0.4811], ["Ni", "9b", 0.1684, 0.8316, 0.137], ["Ni", "9b", 0.1679, 0.8321, 0.8264], ["Ni", "18c", -0.0003, 0.2976, 0.6469], ["In", "3a", 0, 0, 0.7444]], "relaxed_in": "r²SCAN", "starting_structure": "a calculated one from the Alexandria database"}, "ground_state": {"method": "r²SCAN", "program": "dft", "energy_above_hull_meV_per_atom": 40}, "notes_on_the_results": {"notes": ["By their coarse meshes of k-points, the list's energies can be several meV off.", "The polarisation is averaged over about 0.1 eV, and is negative since it favours the minority spin.", "This is the lowest state found from 30 collinear starts. The list's distances and energies, per Ni, are from rougher runs with fewer k-points, on the structure relaxed from parallel spins. With the two compared states relaxed and with the full k-points, the best other state lies 26 meV per Ni higher. The list leaves out the state without moments, which lies at +46."]}}